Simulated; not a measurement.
{"formula": "C12H24Br2FeN24O6", "space_group": "P-1", "property": "relaxed structure and formation energy", "method": {"name": "r²SCAN+rVV10", "program": "dft", "known_error": "On molecular and organic crystals with hydrogen in our tests, none with a Hubbard U, it put 14 formation energies 0.1 eV per atom below their measured enthalpies, and made volumes 5% too small, on average. Its competing phases and elements may have used any of our builds. Put on one zero, their energies agreed within 0.13 meV per atom in nine of ten, but about one magnetic run in fifty ended in another state."}, "notes": ["The hull is built from a list of measured and predicted phases of these elements, in the same method. Most of those were relaxed by a learned potential and then loosely by DFT, which in a few left the potential's cell as it was.", "In our tests the cohesive energies of 22 transition metals missed by 0.4 eV per atom on average, and a compound carries its elements' errors in proportion.", "The formation energy leaves out zero-point energy, which matters with so much hydrogen.", "An organic compound can lie far above the hull and still keep, since its bonds change only over high barriers.", "The groups are judged by their atoms' distances, and leave out bonds to metals.", "A label such as C1 counts that element's sites, in the structure's order.", "Our list of phases has no other structure of this formula, so none was compared."], "caution": "Some of these results are doubtful; see the notes after them.", "structure": {"cell": {"a": 7.188, "b": 8.122, "c": 12.306, "alpha": 77.65, "beta": 75.57, "gamma": 88.95}, "sites": [["Fe", "1a", 0, 0, 0], ["C", "2i", 0.0678, 0.9676, 0.6705], ["C", "2i", 0.1343, 0.1638, 0.7538], ["C", "2i", 0.2656, 0.2662, 0.01], ["C", "2i", 0.4689, 0.7864, 0.1089], ["C", "2i", 0.4751, 0.1516, 0.2816], ["C", "2i", 0.4868, 0.6215, 0.655], ["O", "2i", -0.0025, 0.5104, 0.1349], ["O", "2i", 0.0794, 0.4425, 0.3411], ["O", "2i", 0.1481, 0.7951, 0.9971], ["N", "2i", 0.0063, 0.0833, 0.2199], ["N", "2i", 0.0379, 0.0397, 0.8333], ["N", "2i", 0.1589, 0.1228, 0.6501], ["N", "2i", 0.2365, 0.1309, 0.9732], ["N", "2i", 0.2717, 0.2199, 0.5514], ["N", "2i", 0.2959, 0.1409, 0.4729], ["N", "2i", 0.3785, 0.6029, 0.7591], ["N", "2i", 0.4013, 0.7471, 0.7989], ["N", "2i", 0.4174, 0.2247, 0.3743], ["N", "2i", 0.4052, 0.0971, 0.8978], ["N", "2i", 0.4493, 0.54, 0.034], ["N", "2i", 0.4516, 0.322, 0.9598], ["H", "2i", 0.0307, 0.6034, 0.5951], ["H", "2i", 0.0405, 0.4864, 0.2067], ["H", "2i", 0.0645, 0.9009, 0.6039], ["H", "2i", 0.0866, 0.6849, 0.0428], ["H", "2i", 0.1405, 0.5188, 0.8378], ["H", "2i", 0.1329, 0.5332, 0.3668], ["H", "2i", 0.1904, 0.2791, 0.7652], ["H", "2i", 0.1624, 0.3278, 0.0668], ["H", "2i", 0.2356, 0.7806, 0.924], ["H", "2i", 0.3223, 0.7733, 0.1598], ["H", "2i", 0.4245, 0.0274, 0.2811], ["H", "2i", 0.5064, 0.5313, 0.6006], ["Br", "2i", 0.2617, 0.7338, 0.4312]], "relaxed_in": "r²SCAN+rVV10", "before_relaxation": {"source": "a measured one from the Crystallography Open Database", "space_group": "P-1", "cell": {"a": 7.394, "b": 8.198, "c": 12.767, "alpha": 76.24, "beta": 74.66, "gamma": 86.51}, "sites": [["Fe", "1a", 0, 0, 0], ["C", "2i", 0.0704, 0.9717, 0.6627], ["C", "2i", 0.1405, 0.1617, 0.7396], ["C", "2i", 0.2854, 0.2645, 0.0085], ["C", "2i", 0.4592, 0.769, 0.1175], ["C", "2i", 0.4779, 0.1531, 0.2786], ["C", "2i", 0.4815, 0.6322, 0.6558], ["O", "2i", 0.0029, 0.5059, 0.1433], ["O", "2i", 0.0732, 0.4463, 0.3479], ["O", "2i", 0.1459, 0.7811, 0.9928], ["N", "2i", 0.0109, 0.0726, 0.2313], ["N", "2i", 0.0363, 0.0501, 0.818], ["N", "2i", 0.1678, 0.1191, 0.6403], ["N", "2i", 0.2606, 0.1378, 0.9687], ["N", "2i", 0.2827, 0.2126, 0.5425], ["N", "2i", 0.3023, 0.1346, 0.4682], ["N", "2i", 0.3774, 0.6086, 0.7574], ["N", "2i", 0.4031, 0.747, 0.7993], ["N", "2i", 0.4239, 0.2192, 0.3704], ["N", "2i", 0.4248, 0.1156, 0.8875], ["N", "2i", 0.449, 0.534, 0.0359], ["N", "2i", 0.4614, 0.3271, 0.9567], ["H", "2i", 0.0126, 0.5964, 0.5946], ["H", "2i", 0.0382, 0.484, 0.2033], ["H", "2i", 0.0637, 0.9128, 0.6099], ["H", "2i", 0.1043, 0.6851, 0.0316], ["H", "2i", 0.1142, 0.5145, 0.8363], ["H", "2i", 0.1202, 0.5244, 0.3657], ["H", "2i", 0.1893, 0.2569, 0.7499], ["H", "2i", 0.1978, 0.3055, 0.0631], ["H", "2i", 0.2251, 0.7617, 0.9354], ["H", "2i", 0.339, 0.7537, 0.1649], ["H", "2i", 0.4357, 0.0518, 0.2728], ["H", "2i", 0.4904, 0.56, 0.6085], ["Br", "2i", 0.2612, 0.729, 0.4297]]}}, "values": {"formation_energy_eV_per_atom": -0.121, "energy_above_hull_meV_per_atom": 339, "cohesive_energy_eV_per_atom": 4.3, "band_gap_eV": 0.63, "gap_is_direct": true, "least_direct_gap_eV": 0.63, "density_g_per_cm3": 2.0, "volume_Å3_per_atom": 9.84, "magnetic_order": "none", "list_of_orders": [{"order": "parallel spins (3.5 μB on Fe)", "energy_meV_per_magnetic_atom": 0}, {"order": "spins opposed in none of the Fe–Fe pairs at 7.19 Å, none at 8.12 Å and all at 12.31 Å (3.5 μB on Fe)", "energy_meV_per_magnetic_atom": 0.1}, {"order": "spins opposed in all of the Fe–Fe pairs at 7.19 Å, all at 8.12 Å and none at 12.31 Å (3.5 μB on Fe)", "energy_meV_per_magnetic_atom": 3.0}, {"order": "spins opposed in none of the Fe–Fe pairs at 7.19 Å, all at 8.12 Å and none at 12.31 Å (3.5 μB on Fe)", "energy_meV_per_magnetic_atom": 11.2}], "covalent_groups_of_non_metals_per_formula_unit": {"C4H4N8": 3, "H2O": 6}, "dimensions_of_bonding": 1, "is_polar": false, "nearest_neighbours_Å": {"O–H": 0.98, "C–H": 1.08, "N–N": 1.25, "C–N": 1.3, "Fe–N": 1.94, "H–Br": 2.26}, "neighbours": {"Fe": "4 N (2 at 1.94 and 2 at 1.96 Å) and 2 O at 1.96 Å [FeN₄O₂ octahedron]", "C1, C2, C3, C4, C5 and C6": "1 H at 1.08 Å and 2 N at 1.30 to 1.38 Å (N–C–N 108 to 110°)", "O1 and O2": "2 H at 0.98 to 0.99 Å (103 to 104° apart)", "O3": "2 H at 0.99 Å (110° apart) and 1 Fe at 1.96 Å", "N1, N7, N8 and N10": "1 C at 1.30 Å and 1 N at 1.39 Å (C–N–N 107 to 108°)", "N2 and N4": "1 C at 1.31 Å, 1 N at 1.39 Å (C–N–N 108 to 109°) and 1 Fe at 1.94 to 1.96 Å", "N3, N9 and N12": "2 C at 1.36 to 1.38 Å and 1 N at 1.36 to 1.37 Å", "N5, N6 and N11": "2 N at 1.25 to 1.37 Å (109 to 112° apart)", "H1 and H6": "1 O at 0.98 Å, facing 1 Br at 2.26 to 2.33 Å (O–H···Br 172 to 178°)", "H2 and H4": "1 O at 0.99 Å, facing 1 O at 1.64 to 1.71 Å (O–H···O 171 to 172°)", "H3, H7, H8, H10, H11 and H12": "1 C at 1.08 Å", "H5 and H9": "1 O at 0.98 to 0.99 Å, facing 1 N at 1.76 to 1.81 Å (O–H···N 167 to 176°)", "Br": "1 H at 2.26 Å"}, "lowest_mixture_of_other_formulas": [{"formula": "NH4CH2O2N", "space_group": "Ibam", "share_of_atoms": 0.359, "formation_energy_eV_per_atom": -0.731, "structure_is_from": "the Materials Project"}, {"formula": "N2", "space_group": "P4_2/mnm", "share_of_atoms": 0.217, "formation_energy_eV_per_atom": -0.047, "structure_is_from": "the Materials Project"}, {"formula": "NH4Br", "space_group": "P-43m", "share_of_atoms": 0.174, "formation_energy_eV_per_atom": -0.6, "structure_is_from": "the Materials Project"}, {"formula": "C", "share_of_atoms": 0.123}, {"formula": "C3H6N6", "space_group": "P2_1/c", "share_of_atoms": 0.091, "formation_energy_eV_per_atom": -0.23}, {"formula": "Fe2O3", "space_group": "R-3c", "share_of_atoms": 0.036, "formation_energy_eV_per_atom": -1.735, "structure_is_from": "the Materials Project"}], "energy_above_that_mixture_meV_per_atom": 339}, "measured": ["Measured at 173 K: a = 7.394 Å, b = 8.198 Å, c = 12.767 Å, α = 76.24°, β = 74.66° and γ = 86.51° (Ding et al., CrystEngComm, 2015; COD 7220828). The relaxed volume is 6.3% smaller. In the measured cell, the relaxed fractional coordinates put every atom but H within 0.22 Å of its measured place, and every H within 0.31 Å. A measured place of H is often rough, above all where it was found with X-rays, which hardly see H and put it too near the atom that it is bonded to. One Fe atom's 4 nearest N in the measured crystal lie at a mean of 2.20 Å, and in the relaxed one the same atoms lie at a mean of 1.95 Å. Either the calculation or the measurement may be at fault, since published coordinates are often much less sure than the cell.", "Measured: volume 10.51 Å³/atom (173 K, diffraction)."], "notes_on_the_results": {"notes": ["DFT reaches this structure both by itself and after a learned potential has taken the relaxation's first steps. No distortion of lower symmetry was looked for, except any that an order of spins or orbitals brings, so the crystal may be unstable against one.", "With a gap as narrow as this crystal's, r²SCAN+rVV10 can put the wrong valley lowest, as it does in Ge.", "Its volume ends 6% smaller than in the measured structure from which it began. The calculation leaves out thermal and zero-point expansion.", "The strongest bonds, judged by their lengths, form chains, separate H₂O groups and single Br atoms, and the shortest contact between those is O–H at 1.64 Å. Between atoms other than H it is O–O at 2.63 Å.", "The formation energy is relative to ferromagnetic bcc Fe, graphite, O₂ molecules, N₂ molecules, H₂ molecules and solid Br₂.", "This is the lowest state found from 14 collinear starts. The list's distances and energies, per Fe, are from rougher runs with fewer k-points, on one structure close to the final one. With the two compared states relaxed and with the full k-points, this state lies 103 meV per Fe below parallel spins. The list leaves out further states, from +12.6 up.", "Other spin states of Fe were relaxed from the one that is given, of a net 0 μB per Fe, with any net moment held. They kept its symmetry, so another distortion could lower them. The state of 2 μB lies 512 meV per Fe higher. The state of 4 μB lies 104 meV per Fe higher.", "The band gap is direct, at the zone-boundary point k = (0, 0.5, 0.5). Here k is in the reciprocal axes of the conventional cell.", "At its size, the gap in r²SCAN+rVV10 is typically 20 to 40% too narrow, by our tests, and can be under half the real one."]}, "run_times": {"relaxation_and_ground_state": ["The learned potential PET-OMat, first guess at the structure, which DFT may not use (69 atoms): 46 s on 4 vCPUs (AMD EPYC).", "r²SCAN+rVV10 single point, 30 runs: from 12 s (69 atoms, 18 k-points, light settings) to 1.7 min (69 atoms, 72 k-points, spin-polarised) on 16 vCPUs (AMD EPYC), summing to 20 min.", "r²SCAN+rVV10 relaxation, 17 runs: from 35 s (69 atoms, 72 k-points, 2 steps) to 3.9 min (69 atoms, 36 k-points, spin-polarised, 14 steps) on 16 vCPUs (AMD EPYC), summing to 33 min.", "r²SCAN+rVV10 single point with band energies, 2 runs (69 atoms, 36 k-points): 39 s (bands at 15 k-points) and 53 s (bands at 101 k-points) on 16 vCPUs (AMD EPYC).", "Together these used 14 vCPU-hours."]}}